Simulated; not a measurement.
{"material": "amorphous Si₉₃Ca₇ oxynitride with 18% N", "nominal_atomic_percent": {"Ca": 2.53, "N": 11.5, "O": 52.4, "Si": 33.57}, "how_its_cells_were_made": "The learned potential PET-MAD-S 1.6 cooled 6 melts of about 104 atoms (starting temperature 3700 to 4400 K) at 82 to 98 K/ps, with its pressure corrected to DFT's, to 45% of their starting temperature, and then to 300 K in a few ps. VASP, in r²SCAN+rVV10 without spin, then relaxed each glass's atoms and volume at 0 K. Springs kept the hot anions from pairing. So fast a quench leaves more disorder than a real glass has, and the composition may really crystallise or unmix.", "cell": "Number 5 of 6. One cell's values scatter about the glass's.", "atoms_in_the_cell": {"Ca": 3, "N": 12, "O": 55, "Si": 35}, "structure": {"method": "A learned potential's quench, last relaxed in r²SCAN+rVV10 by our DFT code.", "cubic_cell_side_angstrom": 11.357, "positions_angstrom": {"Ca": [[5.56, 1.19, 1.36], [8.97, 0.34, 3.55], [10.86, 0.43, 0.05]], "N": [[2.86, 9.46, 2.53], [8.59, 5.25, 4.29], [1.17, 7.58, 4.19], [6.35, 9.75, 7.07], [9.23, 3.08, 7.2], [3.61, 5.29, 8.34], [10.1, 0.83, 5.47], [1.7, 3.7, 10.01], [7.14, 10.76, 0.76], [9.59, 7.8, 4.42], [7.2, 6.02, 1.88], [5.28, 2.07, 3.6]], "O": [[7.29, 10.14, 9.51], [2.67, 7.82, 8.41], [5.92, 4.86, 3.9], [7.64, 0.81, 6.47], [10.62, 5.34, 8.2], [7.92, 9.21, 2.7], [6.1, 6.4, 10.85], [10.54, 3.55, 3.27], [3.67, 0.28, 0.93], [11.33, 2.85, 0.69], [5.26, 0.41, 8.68], [0.09, 5.38, 0.1], [1.48, 2.55, 2.78], [8.26, 3.54, 2.19], [0.6, 11.18, 7.25], [9.52, 9.73, 10.88], [10.41, 3.39, 9.76], [8.42, 2.49, 4.57], [4.64, 1.1, 6.22], [5.72, 8.31, 1.52], [7.6, 4.33, 11.05], [7.75, 8.17, 0.04], [8.46, 6.23, 9.44], [10.55, 1.07, 2.22], [4.68, 9.05, 4.73], [6.38, 5.02, 8.67], [11.3, 10.18, 9.48], [2.23, 6.3, 6.29], [2.45, 6.18, 10.72], [3.5, 0.08, 4.19], [1.56, 7.23, 1.52], [4.79, 9.26, 9.3], [9.3, 10.25, 7.17], [5.48, 10.52, 2.82], [4.68, 7.38, 6.77], [2.45, 10.43, 9.15], [0.07, 9.19, 2.77], [10.09, 7.97, 8.71], [11.2, 9.71, 5.39], [0.61, 3.08, 7.67], [7.9, 9.93, 4.99], [5.82, 3.63, 1.53], [1.18, 10.54, 0.61], [3.62, 4.12, 2.83], [2.96, 2.61, 4.92], [2.98, 1.85, 8.21], [11.05, 5.84, 5.53], [0.9, 1.16, 9.52], [5.26, 2.94, 7.92], [1.61, 4.82, 4.21], [6.97, 7.37, 4.33], [3.7, 9.76, 7.0], [8.87, 6.62, 6.76], [4.36, 4.05, 10.25], [0.25, 7.9, 10.79]], "Si": [[2.95, 4.87, 9.91], [2.39, 3.52, 3.71], [4.95, 8.96, 6.32], [1.22, 6.12, 5.05], [2.56, 10.63, 1.29], [4.52, 1.53, 7.74], [9.52, 6.3, 5.3], [7.87, 9.75, 10.98], [8.98, 3.71, 3.66], [11.3, 2.48, 2.31], [9.52, 6.51, 8.25], [6.55, 9.7, 1.9], [10.62, 10.9, 6.33], [1.61, 2.48, 8.78], [8.09, 8.55, 4.16], [3.32, 6.68, 7.41], [1.52, 8.35, 2.68], [4.1, 10.08, 3.61], [11.11, 8.58, 4.27], [0.18, 3.89, 10.82], [4.96, 4.29, 8.71], [7.24, 4.39, 1.26], [6.66, 7.22, 0.77], [10.45, 3.67, 8.09], [7.81, 10.55, 6.52], [7.13, 5.9, 3.63], [1.08, 6.68, 0.09], [10.59, 8.83, 9.97], [7.16, 5.49, 9.98], [4.16, 1.5, 4.71], [1.04, 11.07, 8.77], [3.36, 9.28, 8.51], [8.94, 1.89, 6.1], [5.92, 10.27, 8.67], [5.16, 3.64, 3.08]]}}, "density": {"method": "The volume that VASP's r²SCAN+rVV10 gave after the learned potential's quench.", "known_error": "It was 4% from the measured density (root mean square) in 45 oxide glasses and dense films.", "g_per_cm3": 2.44}, "thermal_conductivity": {"method": "Calculated by the harmonic theory of Allen and Feldman, in r²SCAN+rVV10 without spin, by our plane-wave PAW DFT code. That relaxed the cell's atoms again at its volume, to 0.003 eV/Å, and found its force constants by perturbation theory, at 500 eV and Γ. They were interpolated to 4×4×4 wavevectors, with the long-ranged forces of the Born charges. A mode's diffusivity sums its couplings to the others by the heat flux, and we gave that sum's delta function a Gaussian's standard deviation of 1.5 meV, which is four spacings of the lower half of the modes. The modes have Bose–Einstein statistics, and the structure is frozen at every temperature. Anharmonicity, the long free paths of sound waves, any electrons' heat and a film's interfaces are left out.", "known_error": "It usually reads low, and it failed its check on films. For about 55 bulk oxide glasses at room temperature, it gave a median 0.8 of the measured value, and 0.65 to 1.1 for eight in ten. About a quarter of those were measured as diffusivities, which we multiplied by our own heat capacities. For 19 oxide and nitride films the median was 0.8 too, but that range was 0.5 to 1.6, and it predicted the changes between one laboratory's films no better than assuming none. In–Zn and In–Ga–Zn oxides read 0.45 to 0.75, and no oxide of Hf or Zr could be checked. Other temperatures are nearly unchecked, and the cold values can be much lower still, as Si₃N₄'s was at 100 K.", "at_300_k_w_per_m_k": 0.933, "along_x_y_and_z_at_300_k_w_per_m_k": [0.9, 1.01, 0.884], "by_temperature_w_per_m_k": {"100 K": 0.444, "150 K": 0.631, "200 K": 0.764, "250 K": 0.86, "300 K": 0.933, "400 K": 1.03, "500 K": 1.09, "600 K": 1.13}}, "dielectric_response": {"method": "Perturbation theory in r²SCAN+rVV10 by our DFT code, on a shifted 2×2×2 mesh, with the ions' part from the harmonic modes at Γ. One soft mode can dominate that part in a cell.", "known_error": "These weren't themselves checked against measurements. In 356 oxide cells both constants were a median 2% above those of a method in VASP, whose static constant erred by about 25% against measured oxides. That one was 1.6 to 1.8 times too high for five of nine films with much La or Zr, and only 0.4 to 0.6 of the four highest measured constants, those of Nb₂O₅, SrTa₂O₆, LaLuO₃ and a bismuth borate.", "electronic_dielectric_constant": 2.49, "static_dielectric_constant": 4.95, "mean_born_charges_e": {"Ca": 2.33, "N": -1.99, "O": -1.7, "Si": 3.15}}, "run_times": ["r²SCAN+rVV10 relaxation, perturbation theory with a field and Allen–Feldman sums in our DFT code (105 atoms): 479 s on 16 vCPUs (AMD EPYC)."]}